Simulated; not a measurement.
{"formula": "Na2CuAs", "space_group": "Cmcm", "property": "infrared spectrum", "method": {"name": "r²SCAN, from the harmonic vibrations at Γ and the Born charges", "program": "dft", "known_error": "In our tests of r²SCAN on 200 measured infrared and Raman lines of 41 crystals, half of the frequencies were within 1.6% and nine in ten within 7%, soft ones worst, but no intensity was compared with a measurement."}, "notes": ["By symmetry, the optical modes are 3Ag + 3B1g + B2g + 2B3g, seen in Raman spectra alone; 3B1u + 4B2u + 3B3u, seen in infrared spectra alone; and 2Au, seen in neither.", "Only a few kinds of bond are examined in naming a mode's motion, so it may also stretch others.", "The lines are at their harmonic, transverse frequencies. Stability away from Γ wasn't calculated. Intensities are areas, averaged over directions and for a mole of the formula as it's written. A relative one has the largest as 100, and is null where symmetry forbids the line. Brackets give the direction of the field that is absorbed. Only the main shares of the kinetic energy are given."], "caution": "Some of these results are doubtful; see the notes after them.", "structure": {"cell": {"a": 8.806, "b": 7.154, "c": 5.255}, "sites": [["Na", "8g", 0.1741, 0.3545, 0.25], ["Cu", "4a", 0, 0, 0], ["As", "4c", 0, 0.7324, 0.25]], "relaxed_in": "r²SCAN", "starting_structure": "a calculated one from the Materials Project"}, "values": {"infrared_active_lines": 10, "strongest_line_cm-1": 117, "its_intensity_km_per_mol": 147, "total_intensity_km_per_mol": 626, "highest_polar_longitudinal_frequency_cm-1": 306, "lines": [{"frequency_cm-1": 97, "symmetry": "B1g", "relative_intensity": null, "raman_active": true, "kinetic_energy": "As 70%, Na 30%"}, {"frequency_cm-1": 99, "symmetry": "B1u (∥ c)", "relative_intensity": 2, "raman_active": false, "kinetic_energy": "Cu 79%"}, {"frequency_cm-1": 101, "symmetry": "Au", "relative_intensity": null, "raman_active": false, "kinetic_energy": "Cu 99%"}, {"frequency_cm-1": 103, "symmetry": "B3u (∥ a)", "relative_intensity": 5, "raman_active": false, "kinetic_energy": "Cu 60%, As 21%, Na 18%"}, {"frequency_cm-1": 114, "symmetry": "B1g", "relative_intensity": null, "raman_active": true, "kinetic_energy": "Na 87%"}, {"frequency_cm-1": 117, "symmetry": "B2u (∥ b)", "relative_intensity": 100, "raman_active": false, "kinetic_energy": "Na 75%"}, {"frequency_cm-1": 123, "symmetry": "B1u (∥ c)", "relative_intensity": 68, "raman_active": false, "kinetic_energy": "Na 63%, As 22%"}, {"frequency_cm-1": 129, "symmetry": "B2u (∥ b)", "relative_intensity": 6, "raman_active": false, "kinetic_energy": "Cu 84%"}, {"frequency_cm-1": 134, "symmetry": "Ag", "relative_intensity": null, "raman_active": true, "kinetic_energy": "Na 99%"}, {"frequency_cm-1": 141, "symmetry": "Au", "relative_intensity": null, "raman_active": false, "kinetic_energy": "Na 99%"}, {"frequency_cm-1": 148, "symmetry": "B2g", "relative_intensity": null, "raman_active": true, "kinetic_energy": "Na 100%"}, {"frequency_cm-1": 149, "symmetry": "B3u (∥ a)", "relative_intensity": 28, "raman_active": false, "kinetic_energy": "Na 93%"}, {"frequency_cm-1": 152, "symmetry": "B3g", "relative_intensity": null, "raman_active": true, "kinetic_energy": "As 87%"}, {"frequency_cm-1": 167, "symmetry": "B1g", "relative_intensity": null, "raman_active": true, "kinetic_energy": "Na 83%, As 17%"}, {"frequency_cm-1": 173, "symmetry": "B3u (∥ a)", "relative_intensity": 76, "raman_active": false, "kinetic_energy": "Na 63%, As 36%"}, {"frequency_cm-1": 186, "symmetry": "B2u (∥ b)", "relative_intensity": 2, "raman_active": false, "kinetic_energy": "Na 95%"}, {"frequency_cm-1": 191, "symmetry": "Ag", "relative_intensity": null, "raman_active": true, "kinetic_energy": "Na 59%, As 41%"}, {"frequency_cm-1": 197, "symmetry": "B3g", "relative_intensity": null, "raman_active": true, "kinetic_energy": "Na 87%"}, {"frequency_cm-1": 221, "symmetry": "Ag", "relative_intensity": null, "raman_active": true, "kinetic_energy": "As 59%, Na 41%"}, {"frequency_cm-1": 245, "symmetry": "B1u (∥ c)", "relative_intensity": 91, "raman_active": false, "kinetic_energy": "Cu 71%, As 28%", "motion": "stretches Cu–As"}, {"frequency_cm-1": 296, "symmetry": "B2u (∥ b)", "relative_intensity": 49, "raman_active": false, "kinetic_energy": "Cu 66%, As 33%", "motion": "stretches Cu–As"}]}, "ground_state": {"method": "r²SCAN", "program": "dft", "energy_above_hull_meV_per_atom": 0, "magnetic_order": "none"}, "notes_on_the_results": {"notes": ["The second strongest line, at 245 cm⁻¹, is 91% as strong as the strongest, so a small error could make them change places.", "The Born charges, as means over directions and each element's atoms, are 1.11 for Na, 0.24 for Cu and −2.46 for As. A line's dipole needn't follow from the mean Born charges, since their principal values run from −0.67 to 1.70 for Cu and from −2.86 to −1.67 for As.", "The remaining notes are on the crystal's structure and ground state.", "At its size, the gap in r²SCAN is typically 20 to 40% too narrow, by our tests, and can be under half the real one."]}, "run_times": {"this_property": ["r²SCAN DFPT Γ-point phonons, permittivity and Born charges with their ground state (8 atoms, 144 k-points, 480-point k-mesh for the density and further k-points of its own for the field's response): 4.7 min on 4 vCPUs (Intel Xeon Platinum 8488C)."]}}